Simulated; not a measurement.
{"step": "CCCHCO* → CHCC* + CO*", "face": "Rh(100)", "about": "Part of a network of reactions for the thermal atomic layer deposition of Rh on itself. The slab was cut from the crystal at rev-vdW-DF2's lattice (a = 3.811 Å), and is 7.6 Å thick, with its lowest 60% of atoms held. In rev-vdW-DF2 its surface energy is 14% above that of the lowest face that was tried, (111). In rev-vdW-DF2's tests of this slab with Cl, CO and an adatom, a finer k-mesh than the energies' moved an energy of adsorption by up to 0.01 eV (0.6%), a wider cell (where the site was the same) by 0.007 eV (0.4%), and more held layers by 0.02 eV (1.1%), where the percentages are of those energies' mean size.", "method": "Plane-wave PAW DFT in our DFT code. rev-vdW-DF2 made the structures and vibrations, from starts that learned potentials proposed, and r²SCAN+rVV10, optB88-vdW and RPBE are single points on those structures. optB88-vdW is close kin to rev-vdW-DF2, so their agreement shows little, and RPBE has no dispersion, so it binds large fragments too weakly. A star marks what is adsorbed. Each fragment is alone in its cell on a clean face, where a film that grows is crowded and rough. Energies are electronic, with no zero-point energy unless they say so. The slab is Rh80, with its lowest 48 atoms held, in a cell of 1.16 nm² by 25 Å, with a dipole correction. Its k-mesh is 2×2 shifted for structures and 3×3 for energies, which are extrapolated from a Gaussian smearing of 0.2 eV. Each energy had a search for lower electronic states. rev-vdW-DF2's also tested for a magnet, and the other methods have spin only where it found one. Wavenumbers are with the slab held still, so by the reduced mass the stretch of a bond to one of its atoms is too low, by up to about half where that atom is much the lighter. Reactants and products are each at their lowest found, and apart, from runs that aren't among those timed here. Atoms count as bonded within 1.22 times the sum of their covalent radii plus 0.1 Å, and hollows of different stacking aren't told apart.", "search": "The learned potential PET-MAD began 18 scans and 40 guesses with the bonds half made, and refined the lowest, which it also tried at 24 other places. Another learned potential climbed from 32 copies of the lowest tops. DFT tried 1 of the lowest paths, and a lower one may exist. Moves between sites and conformers are taken to be faster than the step. One calculator jumped between all these structures, which is the likely cause of any warning on its trajectory's energy.", "known_errors": ["Against 15 barriers of small molecules on Ru, Rh, Ir and NiAl, derived from measurements (three are those of functionals that match molecular beams, one of them RPBE), the mean absolute error was 0.41 eV (46% of the mean size) in rev-vdW-DF2, 0.50 (55%) in r²SCAN+rVV10, 0.35 (39%) in optB88-vdW and 0.16 (18%) in RPBE. On average rev-vdW-DF2 put the 7 from the gas 0.56 eV (77%) too low, the 5 splittings on the surface 0.29 eV (31%) too low and the 3 recombinations 0.28 eV (22%) too high. In rev-vdW-DF2, 29 differences between them of over 0.2 eV (0.87 on average) were 58% off, and 86% had the right sign. So rev-vdW-DF2 missed our pass mark (0.2 eV and 25%, with differences under 50% off and 85% right in sign). RPBE met it. Trends between faces are barely tested. No measured case had a halogen, a precursor or a large ligand, or was on Mo or a silicide.", "A random 162 steps were searched again on PET-MAD alone, about three times as hard and from another seed. In rev-vdW-DF2 its top was over 0.1 eV lower (about 14% of a typical barrier) in 24, and that much higher in 11. Only 10 of the lower ones were converged saddles that lead to the products, and those were at most 0.5 eV lower.", "As a test of the program alone, VASP made r²SCAN+rVV10 single points on the same structures for 1099 steps of smaller fragments without spin. Its barriers differed from our DFT code's by a mean 0.004 eV (0.6% of their mean size), and by at most 0.03."], "outcome": "The top is a saddle that was converged on DFT's forces, with a negative curvature along its mode. DFT relaxations from its two sides gave the structures before and after it. Those could stop at 0.05 eV/Å, so either may be a shelf and no true minimum.", "top_above_the_reactants_eV": {"rev-vdW-DF2": 0.5, "r²SCAN+rVV10": 0.49, "optB88-vdW": 0.53, "RPBE": 0.49, "range": "0.04 eV, 8% of their mean size (0.04 eV without RPBE)"}, "reaction_energy_eV": {"rev-vdW-DF2": -0.37, "r²SCAN+rVV10": -0.46, "optB88-vdW": -0.35, "RPBE": -0.41, "range": "0.11 eV, 28% of their mean size (0.11 eV without RPBE)", "signs": "agree"}, "rates": {"about": "By transition-state theory, at kT/h over the highest in free energy of the top and the two sides, with no tunnelling, diffusion or count of equivalent paths. Where two fragments meet, a constant is per site, and is to be multiplied by both coverages. The adsorbate's atoms vibrate harmonically on a rigid slab, with imaginary modes and those under 50 cm⁻¹ raised to that, which understates the entropy of what is loosely bound.", "°C": [200, 300, 400], "forward": {"rev-vdW-DF2_zero_point_change_to_the_top_eV": -0.06, "rev-vdW-DF2_prefactor_over_the_top_at_300_°C_per_s": "5.2e+12", "log10_rate_constant_per_s": {"rev-vdW-DF2": [7.9, 8.8, 9.4], "r²SCAN+rVV10": [8.0, 8.9, 9.5], "optB88-vdW": [7.6, 8.5, 9.2], "RPBE": [8.0, 8.9, 9.5], "range": [0.4, 0.4, 0.3], "range_without_RPBE": [0.4, 0.4, 0.3]}}, "backward": {"rev-vdW-DF2_zero_point_change_to_the_top_eV": 0.02, "rev-vdW-DF2_prefactor_over_the_top_at_300_°C_per_s": "1.3e+12", "log10_rate_constant_per_s": {"rev-vdW-DF2": [2.7, 4.3, 5.4], "r²SCAN+rVV10": [1.8, 3.6, 4.9], "optB88-vdW": [2.6, 4.2, 5.4], "RPBE": [2.4, 4.0, 5.2], "range": [0.9, 0.7, 0.5], "range_without_RPBE": [0.9, 0.7, 0.5]}}}, "in_rev-vdW-DF2": {"apart": {"CCCHCO*": "C to 4 Rh; C to 2 Rh (×2); C to 1 Rh", "CHCC*": "C to 4 Rh; C to 2 Rh (×2)", "CO*": "C to 2 Rh"}, "along_the_path": {"before": {"eV_against_the_top_on_the_structures_mesh": -0.48, "parting_C3–C5_Å": 1.5, "bonded": "C to 4 Rh; C to 2 Rh (×2); C to 1 Rh"}, "top": {"eV_against_the_top_on_the_structures_mesh": 0.0, "parting_C3–C5_Å": 1.87, "bonded": "C to 4 Rh; C to 2 Rh (×3)"}, "after": {"eV_against_the_top_on_the_structures_mesh": -0.88, "parting_C3–C5_Å": 3.06, "bonded": "C to 4 Rh; C to 2 Rh (×3)"}}, "at_the_top": {"bonds_to_the_slab_Å": {"C1–Rh(s)": [2.06, 2.1, 2.23, 2.29], "C2–Rh(s)": [2.01, 2.08], "C3–Rh(s)": [2.13, 2.28], "C5–Rh(s)": [2.04, 2.08]}, "own_bonds_Å": {"C1–C2": 1.4, "C2–C3": 1.43, "C3–H4": 1.1, "C3–C5": 1.87, "C5–O6": 1.2}, "bader_charge_e": -0.83, "bader_charges_e": {"C1": -0.3, "C2": -0.24, "C3": -0.14, "H4": 0.1, "C5": 0.81, "O6": -1.05}, "work_function_eV": {"clean": 5.37, "with_it": 5.48}, "d_band_centre_of_the_bonded_atoms_when_clean_eV": -1.69, "largest_move_of_a_slab_atom_Å": 0.21, "wavenumbers_cm-1": "426i 113 171 250 279 344 347 367 385 456 485 542 831 912 1053 1331 1695 3037", "structure_Å": "C1 0.00 0.00 1.03; C2 -1.33 -0.02 1.45; C3 -2.43 -0.88 1.74; H4 -2.47 -1.50 2.65; C5 -4.02 0.10 1.69; O6 -4.52 0.24 2.77; Rh(s) -1.42 1.41 0.04; Rh(s) -1.36 -1.53 0.02; Rh(s) 1.28 1.32 0.10; Rh(s) 1.29 -1.37 0.10; Rh(s) -4.06 -1.37 0.21; Rh(s) -4.08 1.33 0.07"}}, "run_times": ["a search for a fragment's poses with the learned potential PET-MAD (86 atoms): 810 s on 16 vCPUs (AMD EPYC).", "a search for a step's saddles with the learned potential PET-MAD (86 atoms): 732 s on 16 vCPUs (Intel Xeon).", "rev-vdW-DF2 search for a saddle and its ends in our DFT code, with the learned potential PET-MAD choosing the steps (86 atoms): 630 s on 16 vCPUs (AMD EPYC).", "rev-vdW-DF2 relaxation of a slab in our DFT code (80 atoms): 67 s on 16 vCPUs (Intel Xeon).", "rev-vdW-DF2 single point on a slab in our DFT code, with a search for lower electronic states, 3 runs (80 to 86 atoms): 36 to 735 s each on 16 vCPUs (AMD EPYC, Intel Xeon).", "r²SCAN+rVV10 single point on a slab in our DFT code, with a search for lower electronic states, 2 runs (80 to 86 atoms): 157 to 397 s each on 16 vCPUs (AMD EPYC, Intel Xeon).", "optB88-vdW single point on a slab in our DFT code, with a search for lower electronic states, 2 runs (80 to 86 atoms): 129 to 136 s each on 16 vCPUs (Intel Xeon).", "RPBE single point on a slab in our DFT code, with a search for lower electronic states, 2 runs (80 to 86 atoms): 114 to 153 s each on 16 vCPUs (Intel Xeon).", "searches for saddles and their ends with a learned potential, and not DFT (86 atoms): 12 s on one shared H100.", "rev-vdW-DF2 force constants of an adsorbate by finite differences in our DFT code (86 atoms): 1,129 s on 16 vCPUs (Intel Xeon)."]}